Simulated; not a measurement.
{"formula": "TlInZrBr6", "space_group": "P-31c", "property": "Bader charges", "method": {"name": "r²SCAN+rVV10, with Bader's analysis of the density", "program": "our DFT code", "known_error": "In our tests on over 100 crystals, our DFT code's and VASP's mean charges of an element differed by 0.01 e in the median, and by about 0.3 e at most, in perchlorates, where our DFT code's match a calculation with all the electrons."}, "notes": ["A Bader charge is not an oxidation state: in a salt it's usually smaller, and in an alloy it also counts how the atoms share the space.", "Our own script averages the atoms' charges, and gives any maximum of the density on a bond between two like atoms of a non-metal or metalloid to those atoms.", "The values leave out spin–orbit coupling.", "The remaining notes are on the crystal's structure and ground state.", "The gap of a halide in r²SCAN+rVV10 is typically 25 to 35% too narrow, by our tests."], "structure": {"cell": {"a": 7.789, "c": 12.294}, "sites": [["Tl", "2b", 0, 0, 0], ["In", "2c", "1/3", "2/3", 0.25], ["Zr", "2d", "2/3", "1/3", 0.25], ["Br", "12i", 0.0542, 0.392, 0.6268]], "relaxed_in": "r²SCAN+rVV10", "starting_structure": "a calculated one from the Alexandria database"}, "values": {"mean_charges_e": {"Tl": 0.73, "In": 0.79, "Zr": 2.25, "Br": -0.63}, "mean_basin_volumes_Å3": {"Tl": 33.3, "In": 31.1, "Zr": 12.9, "Br": 39.8}}, "ground_state": {"method": "r²SCAN+rVV10", "program": "our DFT code", "energy_above_hull_meV_per_atom": 61, "magnetic_order": "none"}, "notes_on_the_results": {"notes": ["The basins leave out 2% of the cell, where the density is under 0.001 electrons per bohr³."]}, "run_times": {"this_property": ["Our DFT code, r²SCAN+rVV10 single point with Bader charges (18 atoms, 75 k-points): 21 s on 16 vCPUs (Intel Xeon)."]}}